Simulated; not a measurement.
{"formula": "TeSe5", "space_group": "C2", "property": "point defect", "of": {"defect": "Cl on Se's site", "site": ["Se", "4c", 0.1149, 0.6164, 0.824]}, "method": {"name": "r²SCAN+rVV10 supercell at one k-point, searched from several starting structures in PBEsol, corrected for its size, and set against HSE06's band edges", "program": "VASP 6.6.1, with our DFT code for the band edges and the permittivity, and pydefect 0.10.1 for the correction", "known_error": "Twenty donors' levels were 0.15 eV from measured ones on average, but the seven deeper than 0.1 eV were 0.4 off and the worst 1.4; formation energies were 0.5 eV off for Schottky and Frenkel pairs, nearly all in halides, and a like calculation of neutral oxygen vacancies was 0.8 eV off."}, "notes": ["Cl₂ is taken as no richer than at 1000 K and 1 bar, and all else is at 0 K.", "Only the nearest neighbours are listed, so longer bonds may be left out.", "The remaining notes are on the crystal's structure and ground state.", "Without spin–orbit coupling, a narrow gap in r²SCAN+rVV10 of a compound of Sb, Te, Hg or Tl can be too wide as well as too narrow."], "caution": "Some of these results are doubtful; see the notes after them.", "structure": {"cell": {"a": 7.542, "b": 4.278, "c": 10.382, "beta": 90.66}, "sites": [["Te", "2a", 0, 0, 0], ["Se", "2b", 0, 0.9516, 0.5], ["Se", "4c", 0.1146, 0.6126, 0.3391], ["Se", "4c", 0.1149, 0.6164, 0.824]], "relaxed_in": "r²SCAN+rVV10", "starting_structure": "a calculated one, made by putting other elements into a structure from the Materials Project or the Crystallography Open Database and relaxing it with the learned potential PET-OMat"}, "values": {"host_band_gap_eV": 1.38, "stable_charges": [1, 0, -1], "transition_levels": [{"charges": "+1/0", "above_valence_band_eV": 0.59, "below_conduction_band_eV": 0.79}, {"charges": "0/-1", "above_valence_band_eV": 0.92, "below_conduction_band_eV": 0.46}], "formation_energy_with_fermi_level_at_valence_band_top_eV": {"+1": 0.67, "0": 1.26, "-1": 2.18}, "formation_energy_with_fermi_level_in_mid_gap_eV": 1.26, "growth_for_these_energies": {"favours_the_defect": "most", "chemical_potentials_from_elements_at_0_K_eV": {"Cl": -1.2, "Se": 0.0}, "in_equilibrium_with": ["Cl₂ gas at 1000 K and 1 bar", "elemental Se"]}, "unpaired_electrons": {"+1": 0, "0": 1, "-1": 0}, "capture_of_a_carrier": {"charge_before": 1, "captures": "electron", "zero_phonon_line_eV": 0.79, "relaxation_energy_eV": 0.52, "mean_phonon_energy_meV": 9, "huang_rhys_factor": 60.8, "classical_barrier_to_nonradiative_capture_eV": 0.03, "emission_peak_if_radiative_eV": null, "emission_width_at_300_K_eV": null}}, "ground_state": {"method": "r²SCAN+rVV10", "program": "our DFT code", "energy_above_hull_meV_per_atom": 1, "magnetic_order": "none"}, "notes_on_the_results": {"notes": ["Charges from +1 to −1 were calculated, in a supercell of 48 atoms whose images lie 11.4 Å apart. There, at one mean-value k-point, away from Γ, VASP relaxed 13 defect structures with PBEsol, and then, with r²SCAN+rVV10, the best at each charge that the defect held. A relaxation stops, often at its first step in the second functional, once it is predicted to gain under 4 meV more in the first or 8 meV in the second, and that gain is counted. One that runs out of steps may have up to 50 meV left. The size correction (after Kumagai and Oba) uses a static permittivity of 12.1 to 19.0 by axis. Of three sites it is on the one that is lowest at a charge of +1, by 0.01 and 0.28 eV in PBEsol. Its other charges were started only there, and on another site its levels may differ. Of the five sites that Se has, only three were calculated.", "Aligned by the mean electrostatic potential, HSE06's valence-band top lies 0.20 eV below r²SCAN+rVV10's, and its conduction-band bottom 0.27 eV above r²SCAN+rVV10's, whose gap is 0.90 eV with the supercell's settings. These values leave out spin–orbit coupling, which narrows the ground state's gap by 0.03 eV. Unless it is said below, a deep level stays put while those edges move, so its depth changes by that edge's shift.", "At a charge of +1, it has 1 Te at 2.64 Å and 1 Se at 2.79 Å, where Se had 1 Se at 2.41 Å and 1 Te at 2.61 Å, and lies 0.4 Å off the site. At a charge of 0, with one unpaired electron and 53% of the atoms' spin on one Se, it has 1 Te at 2.49 Å, where Se had 1 Se at 2.41 Å and 1 Te at 2.61 Å (of which 1 Se is now 3.10 Å away), and lies 0.4 Å off the site. At a charge of −1, it has 1 Te at 2.47 Å, where Se had 1 Se at 2.41 Å and 1 Te at 2.61 Å (of which 1 Se is now 3.26 Å away), and lies 0.6 Å off the site.", "These energies put the crystal 1 meV per atom above its competing phases of other formulas, which is within the functional's error, so it is taken as level with them, which narrows the chemical potentials' range or fixes them.", "At a charge of +1 the defect can capture an electron from the conduction-band bottom, which frees 0.79 eV. The atoms then move, by 8.6 amu^½ Å in mass-weighted distance, and give 0.52 eV to phonons, so the emission peaks at 0.27 eV. By the forces that set off that motion, the phonons' mean energy is 9 meV, and so the Huang–Rhys factor is 61. That makes the band 0.16 eV wide at half its height in the cold, and 0.39 eV at 300 K. The two states' parabolas cross 0.03 eV up, which is the classical barrier to capture without light. Any error in HSE06's gap passes into these energies. Stiff modes rule the phonons' mean energy, so the Huang–Rhys factor is a lower bound. By these energies so much of what the capture frees goes to phonons that it would hardly give light, so its peak and width are only for information. In our tests in GaN, this method's emission peaks were 0.15 to 0.9 eV too low.", "At a charge of −1 at least one starting structure didn't settle, or rearranged the whole cell, and is left out.", "The remaining notes are on the crystal's structure and ground state.", "The crystal's relaxation began in space group P1 with 6 atoms in the primitive cell, and ended within 0.03 Å of the higher symmetry of space group C2."]}, "run_times": {"this_property": ["Our DFT code, r²SCAN single point, 2 runs (6 atoms): 14 s (60 k-points) and 28 s (252 k-points) on 4 vCPUs (Intel Xeon).", "Our DFT code, r²SCAN single point with band energies, 5 runs (6 atoms): from 8 s (60 k-points, bands at 15 k-points) to 53 s (60 k-points, bands at 166 k-points) on 4 vCPUs, summing to 2.1 min.", "Our DFT code, HSE06 single point with band energies (6 atoms, 96 k-points, bands at 7 k-points): 2.3 min on 16 vCPUs (Intel Xeon).", "Our DFT code, r²SCAN DFPT Γ-point phonons, permittivity and Born charges with their ground state (6 atoms, 168 k-points, 1,014-point k-mesh for the density and further k-points of its own for the field's response): 5.0 min on 16 vCPUs (Intel Xeon).", "pydefect, finite-size charge corrections, 13 runs: 2 to 4 s each on 4 vCPUs (AMD EPYC), summing to 31 s.", "Its runs, timed or not, include those on the perfect crystal, and any on an element, but not those behind its hull of competing phases."]}}